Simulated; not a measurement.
{"property": "migration barrier of a dopant or an impurity", "host": "InP", "host_structure": "zinc-blende", "guest": "Ta", "defect": "interstitial Ta", "charge": 4, "unpaired_electrons": 1, "choice_of_charge": "A rough first look in r²SCAN tried the charges +4, +3, +2, +1 and 0. This one was taken as the lowest of those over part of the gap. It needn't be the stable one at a given Fermi level.", "definition": "The highest point of the lowest path that was found on which the guest can travel without end in at least one direction, counted from the defect's lowest form (a form is a relaxed local minimum), at a fixed charge and spin. As for diffusion in equilibrium, the path needn't pass through that form, though a guest that starts there has to get out of it first. The guest may take a host atom's site while that atom stays beside it (within 3.3 Å for the lowest form, unless the path has a lower one, and about 4.7 Å on the way, or 0.3 Å more in the larger cell). It leaves out the energy to form the defect, and any trapping at others.", "method": "Plane-wave PAW DFT in our DFT code, on the host's r²SCAN lattice, with the supercell fixed and all atoms free. Forms were relaxed from many starts and joined by climbing-image elastic bands, in r²SCAN at 420 eV, in 64 sites with 2×2×2 k-points. The search then went on from its low forms and hops in 216 sites with one mean-value k-point. In all it took 80 relaxations and 49 bands in r²SCAN. r²SCAN's barrier is from single points on the deciding structures, at 520 eV with 2×2×2 k-points. HSE06's adds to each of those the change from r²SCAN to HSE06 in the 64-site cell, where both relaxed the forms and the bands. HSE06 had no search of its own. The number of unpaired electrons was held, and a path on which it changes could be lower. A charged cell has a uniform background, and no correction, which would nearly cancel in a barrier. There is no zero-point, thermal, spin–orbit or added dispersion term.", "known_errors": "Against measured barriers of interstitials, r²SCAN missed 13 in covalent semiconductors, mostly silicon, by 0.11 eV on average (at worst 0.75 too low); 5 of H, Li and He in TiO₂, SnO₂ and In₂O₃ by 0.42 eV on average (at worst 1.15 too low); and 10 loosely measured ones, most in nitrides, by 0.43 eV on average (at worst 1.15 too low). HSE06 did about as well. None was of a halogen or in HfO₂, ZrO₂ or Al₂O₃, and a measured barrier can include trapping or be along a harder direction. The search can miss a lower form or path. A second one, with other random starts and twice the effort, moved 3 of 97 barriers by over 0.1 eV. VASP, on the same structures, came within 0.02 eV of 18 r²SCAN barriers of closed-shell defects in hosts with a gap, on average, and 0.11 at worst.", "migration_barrier_eV": {"r2SCAN": 1.88, "HSE06": 1.91}, "r2SCAN_barrier_is_for_travel": "in all three dimensions", "directions": {"about": "These are r²SCAN's as relaxed, and those by extent count from form A. Directions and planes are in the conventional cell, and stand for their equivalents, which together may span more dimensions than one path does. All but the lowest had a lighter search, and so are upper bounds.", "r2SCAN_barriers_by_extent_of_travel_eV": {"in all three dimensions": 1.92}}, "path": {"about": "Structures and energies here are r²SCAN's as relaxed, before the final single points, and energies count from form A. A letter stands for all of a form's copies by symmetry, and a hop may be taken either way. Up to five of the lowest forms are listed, with those on the path. Other atoms than those named may lie well off their sites.", "forms": {"A": {"r2SCAN_energy_eV": 0.0, "is": "Ta between the sites. Nearest to the guest are 4 P at 2.43 to 2.46 Å."}, "B": {"r2SCAN_energy_eV": 0.8, "is": "Ta on a site of In, with a displaced In atom 2.9 Å from it. Nearest to the guest are 4 P at 2.40 to 2.47 Å and 1 In at 2.94 Å."}, "C": {"r2SCAN_energy_eV": 1.26, "is": "Ta between the sites. Nearest to the guest are 1 P at 2.34 Å, 4 P at 2.77 Å and 2 In at 2.84 to 2.85 Å."}, "D": {"r2SCAN_energy_eV": 1.36, "is": "Ta between the sites. Nearest to the guest are 3 P at 2.46 to 2.47 Å and 1 In at 2.67 Å."}, "E": {"r2SCAN_energy_eV": 1.37, "is": "Ta on a site of In, with a displaced In atom 2.9 Å from it. Nearest to the guest are 4 P at 2.42 to 2.44 Å and 1 In at 2.85 Å."}}, "hops": [{"hop": 1, "between": ["A", "C"], "largest_moves": "Ta by 2.3 Å", "r2SCAN_energies_along_it_eV": [0.0, 0.29, 1.29, 1.92, 1.6, 1.36, 1.26], "is_the_highest": true, "its_moments_or_occupations_change_on_the_way": true}], "a_sequence_of_hops_that_repeats": [1, 1], "at_the_highest_saddle": "Nearest to the guest are 3 P at 2.40 Å and 3 In at 2.93 Å."}, "r2SCAN_as_relaxed_by_sites_in_the_supercell_eV": {"64": 1.97, "216": 1.92, "64, for the larger cell's form and saddle": 1.97}, "structures": {"about": "The cells are the host's r²SCAN ones. The atoms are those within 4.5 Å of the guest, in Å from it, as r²SCAN relaxed them. The saddle needn't lie beside the lowest form.", "space_group": "F-43m (216)", "conventional_cell_ang": [[5.907, 0.0, 0.0], [0.0, 5.907, 0.0], [0.0, 0.0, 5.907]], "supercell_ang": [[0.0, -17.722, 0.0], [-17.722, 0.0, 0.0], [0.0, 0.0, -17.722]], "lowest_form": ["Ta 0.00 0.00 0.00", "P 1.38 -1.38 -1.44", "P -1.44 -1.38 1.38", "P -1.41 1.41 -1.41", "P 1.39 1.47 1.39", "In 0.02 0.01 3.17", "In 3.17 0.01 0.02", "In 0.01 -3.18 0.01", "In -0.02 0.00 -3.22", "In -3.22 0.00 -0.02", "In 0.03 3.23 0.03"], "highest_saddle": ["Ta 0.00 0.00 0.00", "P -0.67 -2.20 0.67", "P 2.20 0.67 0.67", "P -0.67 0.67 -2.20", "In 0.88 2.65 -0.89", "In -2.65 -0.88 -0.89", "In 0.89 -0.89 2.65", "In -2.15 2.15 2.14", "P -0.71 0.71 3.71", "P -3.73 0.72 0.71", "P -0.72 3.73 0.71", "P 2.29 -2.29 -2.29", "In 0.86 -3.82 -0.85", "In 0.86 -0.86 -3.82", "In 3.82 -0.86 -0.86"]}, "warnings_in_any_run_including_those_set_aside": {"cutoff_below_recommended": "The cutoff of 420 eV is below the recommended 500 eV.", "changed_orbitals": "An atom's p, d or f electrons moved to other orbitals or atoms between two SCF runs.", "lost_moment": "An atom or the cell lost its initial magnetic moment.", "changed_spin": "The magnetic moment of an atom or the cell changed by 0.2 Bohr magnetons between two SCF runs.", "neb_electronic_states": "The barrier may be based on energies from two different electronic states.", "barrier_in_doubt": "The path is highest at an end point, so it has no barrier, to the accuracy of force_tolerance.", "neb_end_point": "The last end point is at least 1.311 eV higher than another geometry on the same side of the energy maximum, so the barrier from this end point is underestimated."}, "run_times": ["a first look at one charge, with several r²SCAN relaxations side by side, in our DFT code (65 atoms): 2,182 s on 16 vCPUs (AMD EPYC).", "a stretch of the search, which is many r²SCAN relaxations and elastic bands, in our DFT code, 7 runs (65 atoms): 3,101 to 6,618 s each on 16 vCPUs (AMD EPYC).", "r²SCAN single point, in our DFT code, 2 runs (65 atoms): 86 to 102 s each on 16 vCPUs (AMD EPYC).", "a stretch of the search, which is many r²SCAN relaxations and elastic bands, in our DFT code (217 atoms): 7,174 s on 32 vCPUs (Intel Xeon).", "r²SCAN single point, at the higher cutoff and on the finer mesh, in our DFT code, 2 runs (217 atoms): 604 to 608 s each on 32 vCPUs (AMD EPYC).", "relaxations in r²SCAN and then in HSE06, in our DFT code (65 atoms): 576 s on 16 vCPUs (AMD EPYC).", "relaxations in r²SCAN and then in HSE06, in our DFT code (65 atoms): 590 s on 32 vCPUs (AMD EPYC).", "elastic bands in r²SCAN and then in HSE06, with their ends' relaxations, in our DFT code, 2 runs (65 atoms): 1,671 to 3,544 s each on 32 vCPUs (AMD EPYC, Intel Xeon).", "HSE06 single point, in our DFT code (65 atoms): 400 s on 16 vCPUs (AMD EPYC)."]}